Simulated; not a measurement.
{"formula": "MgNiP2O7", "space_group": "C2", "property": "magnetic ordering temperature, exchange couplings and magnons", "method": {"name": "r²SCAN+U (U = 2.4 eV on Ni) fit to collinear orders' energies, with a classical Monte Carlo", "program": "The DFT code and UppASD 6.0.2", "known_error": "On oxides and fluorides with a U it was mostly too low, and came within a quarter of the measured ordering temperature for 7 of 9 in our first test but only 1 of 11 in a second, where it gave 0.1 to 2 times the measured one, and it was far too high for a ferromagnetic iodide."}, "notes": ["These values belong to the calculated collinear order, which may well not be the real one, and another order would have others.", "The couplings are from the energies of collinear orders, with the relaxed crystal held. 10 runs were made, in cells of up to 22 atoms. The k-meshes have 36 to 48 points.", "They are fitted to E = −Σ J e·e over pairs of unit vectors, so a positive J favours parallel spins. There are 5 couplings, out to 7.0 Å, which take in those of longer bonds. They have as many terms as there are energies, so nothing tests the fit.", "The model leaves out anisotropy, which can hold a collinear order against a small gain.", "The Curie–Weiss temperature is much rougher than an ordering temperature, and can have the wrong sign where couplings compete.", "A coupling's neighbours are the number of such pairs that an atom of its first site has, on average.", "With the same couplings, quantum spins S would have mean-field and Curie–Weiss temperatures (S + 1)/S times as large as these classical ones.", "With a U the couplings and magnons may still be too strong. Classical spins order too low, which can hide that in the temperature.", "The remaining notes are on the crystal's structure and ground state.", "In our tests on oxides of divalent Mn or Ni, the gap in r²SCAN with a U was mostly too narrow, by up to 1.8 eV.", "r²SCAN+U can choose the wrong magnetic order, or give one to a crystal that really has none."], "caution": "Some of these results are doubtful; see the notes after them.", "structure": {"cell": {"a": 6.446, "b": 8.27, "c": 4.492, "beta": 103.3}, "sites": [["Mg", "2a", 0, 0, 0], ["Ni", "2a", 0, 0.3737, 0], ["P", "4c", 0.2197, 0.692, 0.407], ["O", "2b", 0, 0.7093, 0.5], ["O", "4c", 0.12, 0.1867, 0.2854], ["O", "4c", 0.2216, 0.5372, 0.2256], ["O", "4c", 0.2333, 0.8433, 0.2179]], "relaxed_in": "r²SCAN+U (U = 2.4 eV on Ni)", "starting_structure": "a calculated one from the Materials Project"}, "values": {"neel_temperature_K": null, "mean_field_temperature_K": 6.3, "curie_weiss_temperature_K": -6.3, "model_keeps_the_order": false, "magnon_bandwidth_meV": null, "mean_spins_with_what_they_induce_μB": {"Ni": 2.0}, "chief_couplings": [{"pair": "Ni–Ni", "distance_Å": 4.49, "neighbours": 2, "spins": "opposed", "J_meV": -0.01}, {"pair": "Ni–Ni", "distance_Å": 5.24, "neighbours": 4, "spins": "parallel", "J_meV": 0.0}, {"pair": "Ni–Ni", "distance_Å": 6.4, "neighbours": 4, "spins": "opposed", "J_meV": -0.4}, {"pair": "Ni–Ni", "distance_Å": 6.45, "neighbours": 2, "spins": "parallel", "J_meV": -0.01}, {"pair": "Ni–Ni", "distance_Å": 6.96, "neighbours": 2, "spins": "opposed", "J_meV": 0.0}]}, "ground_state": {"method": "r²SCAN+U", "program": "dft", "energy_above_hull_meV_per_atom": 7, "magnetic_order": "antiferromagnetic"}, "notes_on_the_results": {"notes": ["All of one atom's couplings add up to: Ni +1.62 meV. In such a sum each counts as positive where it favours this order. In the model, parallel spins lie 1.6 meV per spin above this order, with the structure held.", "Cooled in UppASD, the model ends in a spiral or canted state, under 0.01 meV per spin below this order. That gain is 0.3% of the cooled state's energy. In that state the Ni–Ni pairs at 4.49 Å that are opposed in this order have a mean cosine of −0.62, and the Ni–Ni pairs at 6.45 Å that are parallel in this order have a mean cosine of −0.22.", "In a classical Monte Carlo (UppASD) the cooled state orders at 3.4 K, against 6.3 K in mean field. Since that state isn't the collinear order that was calculated, only the mean-field figure, which is nearly the same for both, is given as a value. In one direction the order has next to no stiffness, so the Monte Carlo's figure depends much on the shape of the sample that was simulated, and isn't given as a value."]}, "run_times": {"this_property": ["r²SCAN+U single point, 6 runs (22 atoms, spin-polarised): from 21 s (36 k-points) to 30 s (40 k-points) on 4 vCPUs (AMD EPYC), summing to 2.4 min.", "r²SCAN+U single point, 4 runs (22 atoms, spin-polarised): from 10 s to 18 s (both of those: 40 k-points) on 16 vCPUs (AMD EPYC), summing to 50 s.", "UppASD, classical Heisenberg Monte Carlo temperature scan with the model's ground state (2 spins and 14 couplings per cell, supercells of some thousands of spins): 32 s on 16 vCPUs (AMD EPYC).", "Together these used 32 vCPU-minutes."]}}